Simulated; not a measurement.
{"formula": "Gd3NbO7", "space_group": "C222_1", "property": "a calculation that gave no result", "of": {"calculation": "a search for hops in a learned potential", "settings": {"ion": "Gd", "by": "interstitial"}}, "method": {"name": "a search for hops in a learned potential, for the crystal as relaxed in r²SCAN", "program": "UPET 0.3.1, and the DFT code"}, "notes": ["The remaining notes are on the crystal's structure and ground state.", "In a wide-gap oxide of Ti, V, Nb, Ta, Mo or W, the gap in r²SCAN is typically 0 to 15% below the measured edge of absorption, by our tests.", "r²SCAN can choose the wrong magnetic order, or give one to a crystal that really has none."], "caution": "The crystal's structure or ground state is in some doubt; see the notes after the results.", "structure": {"cell": {"a": 7.6, "b": 10.618, "c": 7.522}, "sites": [["Gd", "4a", 0.0347, 0, 0], ["Gd", "8c", 0.2325, 0.2685, 0.7593], ["Nb", "4a", 0.5023, 0, 0], ["O", "4b", 0, 0.1288, 0.25], ["O", "4b", 0, 0.5654, 0.25], ["O", "4b", 0, 0.8612, 0.25], ["O", "8c", 0.1763, 0.373, 0.0439], ["O", "8c", 0.2041, 0.3778, 0.4772]], "relaxed_in": "r²SCAN", "starting_structure": "a calculated one from the Materials Project"}, "ground_state": {"method": "r²SCAN", "program": "dft", "energy_above_hull_meV_per_atom": 0, "magnetic_order": "antiferromagnetic", "kind_of_order_is_decided_in_this_method": false}, "notes_on_the_results": {"notes": ["No barrier is given for interstitial Gd, since the search in the learned potential failed to reach the saddle of a hop that may decide the barrier. So DFT had no sound path to calculate. The search ran in the learned potential PET-OMat, in a supercell of 88 atoms that repeats every 10.7 Å, with the crystal's lattice held. The interstitial and its saddles were then relaxed again in a cell of 176 atoms (13.1 Å), whose energies are given. The potential has no notion of charge. The interstitial can rest in several forms. The lowest turned up only along one of the paths, and is at (0.25, 0.51, 0.26), with 7 O at 2.22 to 2.40 Å, 2 Nb at 2.96 to 3.03 Å and 4 Gd at 3.13 Å. Form A, which is 0.14 eV lower, is at (0.25, 0.01, 0.24), with 7 O at 2.24 to 2.39 Å, 2 Nb at 2.97 Å and 4 Gd at 3.08 to 3.14 Å. Those heights are against the first, which is the lowest in the cell of 88 atoms, but not in a larger one. Energies are counted from the interstitial's lowest form. The lowest hops are one in which 2 atoms move, but not in step, by 4.91 and 2.40 Å, with its saddle at 2.02 eV in the smaller cell; one in which 2 atoms move together, by 4.54 and 2.92 Å, at 2.25 eV; one in which 2 atoms move together, by 2.92 and 2.40 Å, at 2.29 eV; one in which 2 atoms move together, by 4.39 and 2.92 Å, at 2.39 eV; one of 3.93 Å along c, at 2.66 eV in the smaller cell. A saddle that is given only for the smaller cell couldn't be followed into the larger. Of 18 candidate hops, 7 were followed to a saddle. As the potential relaxes them, without DFT, the hops that it followed to a saddle cross the crystal along ⟨110⟩ at 2.02 eV, which is at best an upper limit. That figure doesn't count as a value. Halfway along, and roughly relaxed by the potential in the smaller cell, 2 hops whose saddles weren't reached lie at 1.61 eV and 3.21 eV. The search broke down there, so that is no result. One of their bands had its highest image at 1.99 eV when given up, which is no result either. Every barrier, place, length and energy here, but the perfect crystal's, comes from structures that the learned potential relaxed and DFT didn't. Fixed settings of the search for hops, unless a run says otherwise: BFGS relaxes the defect's forms to 0.015 eV/Å or for 150 steps, whichever comes first. Each hop is first relaxed halfway along, in up to 5 of the roomiest ways past the atoms in between. Only hops that may bear on a barrier, and a few more, get a band, by one of those ways. Another way gets one only if its middle lies below that band's top, so a lower way can be missed. A band starts with 5 to 9 images between its ends, and has springs of 1 eV/Å² and the improved tangent. FIRE moves it to 0.3 eV/Å or for 25 steps, and then, with its top image climbing and looser limits for the others, to 0.04 eV/Å or for 80 steps. A band that passes a resting place is split there. A top image that hasn't settled is then moved on its own, by BFGS. A hop is given up if its ends relax to other places, if over 0.12 eV/Å is left on its top image, or if an atom jumps over 2.2 Å between images. In a larger cell BFGS relaxes each form and saddle to 0.01 eV/Å or for 110 steps, with a saddle kept from moving along its unstable mode, or along its band if none is found. It counts as lost there if its fastest atom's distance to one of its 4 nearest neighbours changes by over 0.3 Å. Any band still running 120 minutes into the search is stopped, and so is any relaxation at 180 minutes. Fixed settings of the denser bands in PET-OMat: up to 12 hops that still have no saddle, and may decide the easiest path or the barrier that was asked for, get such bands from two starts, and keep the lower. Those have 7 to 35 images between their ends, whatever number the run has set, and springs of 5 eV/Å². FIRE moves them whole for up to 250 steps, and only then do their top images climb, by BFGS. They are given up 220 minutes into the search, and in this potential the search's other two limits on time are 180 minutes longer than usual. Within one search, any second potential only recalculates the energies, with no atom moved, and its figures aren't given here.", "The remaining notes are on the crystal's structure and ground state.", "The magnetic order is undecided, since the lowest states are too close to rank with confidence.", "The gap depends on the order: in r²SCAN and on the same k-points, another state, with a net moment of 7.0 μB per formula unit, has a gap that is 0.16 eV narrower."]}, "run_times": {"this_calculation": ["The learned potential PET-OMat, relaxations and nudged elastic bands for an interstitial's hops, then single points of the smaller cell in MACE-MPA-0 (89 atoms, at least 7 paths, minima and saddles relaxed again with 177 atoms): 4.4 h on 16 vCPUs (AMD EPYC)."]}}